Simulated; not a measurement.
{"formula": "BaNi2Al9", "space_group": "P6/mmm", "property": "plasma frequency and Fermi velocity", "method": {"name": "r²SCAN", "program": "The DFT code and BoltzTraP2 26.3.1", "known_error": "In our tests on 28 metals, its plasma frequencies missed the measured ones by 13% in the median and were mostly too high, most of all in the magnets Fe and FeSn, at 1.7 and 2.6 times the measured."}, "notes": ["BoltzTraP2 interpolated the bands from 108 irreducible k-points. The sums over the Fermi surface are at 300 K, without spin–orbit coupling. The plasma frequency is Drude's, unscreened. All electrons are taken to have one mean free path λ, which isn't calculated. Correlations that make electrons heavier are left out."], "structure": {"cell": {"a": 7.906, "c": 3.955}, "sites": [["Ba", "1a", 0, 0, 0], ["Ni", "2c", "1/3", "2/3", 0], ["Al", "3f", 0.5, 0, 0], ["Al", "6m", 0.2145, 0.429, 0.5]], "relaxed_in": "r²SCAN", "starting_structure": "a calculated one from the Materials Project"}, "values": {"plasma_frequency_eV": 3.95, "rms_fermi_velocity_1e5_m_per_s": 5.78, "resistivity_times_mean_free_path_1e-16_ohm_m2": 19.7, "lowest_plasma_frequency_eV": 3.77, "highest_plasma_frequency_eV": 4.3, "resistivity_times_mean_free_path_along_best_axis_1e-16_ohm_m2": 16.8, "resistivity_times_mean_free_path_along_worst_axis_1e-16_ohm_m2": 21.6}, "ground_state": {"method": "r²SCAN", "program": "dft", "energy_above_hull_meV_per_atom": 0, "magnetic_order": "none"}, "notes_on_the_results": {"notes": ["The plasma frequency is 3.77 eV in the ab plane and 4.30 along c, with a root mean square of 3.95.", "The resistivity times λ is 21.6 × 10⁻¹⁶ Ω m² in the ab plane and 16.8 along c, with a harmonic mean of 19.7."]}, "run_times": {"this_property": ["r²SCAN single point with band energies (12 atoms, 250 k-points, bands at 49 k-points): 10 s on 4 vCPUs (AMD EPYC).", "r²SCAN single point with band energies, 2 runs (12 atoms, 250 k-points): 6 s (bands at 108 k-points) and 8 s (bands at 320 k-points) on 16 vCPUs.", "BoltzTraP2, band interpolation and Boltzmann transport, 2 runs (12 atoms, 8 bands): 6 s (49 irreducible k-points) and 6 s (108 irreducible k-points) on 4 vCPUs (AMD EPYC).", "Together these used 5.2 vCPU-minutes."]}}